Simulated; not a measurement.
{"formula": "BaGaTaO5", "space_group": "C2/c", "property": "spin–orbit splittings at the band edges", "method": {"name": "r²SCAN with spin–orbit coupling", "program": "dft", "known_error": "In our tests on 11 semiconductors with no atom heavier than tellurium, r²SCAN's split-off energies were typically 5% under the measured ones (in Carrier and Wei, arXiv:cond-mat/0403409), while its gaps are usually too narrow, and its spin splittings have had only one test against measurement (Sakano et al., arXiv:1205.3005)."}, "notes": ["The bands, and so the gap, were made self-consistent with spin–orbit coupling, with no atom moved.", "The crystal has an inversion, which with time reversal keeps every level twofold, so no band's spins are split.", "Coordinates of k are in the reciprocal axes of the conventional cell.", "The remaining notes are on the crystal's structure and ground state.", "In a wide-gap oxide of Ti, V, Nb, Ta, Mo or W, the gap in r²SCAN is typically 0 to 15% below the measured edge of absorption, by our tests."], "structure": {"cell": {"a": 7.081, "b": 9.457, "c": 7.555, "beta": 113.88}, "sites": [["Ba", "4e", 0, 0.3316, 0.25], ["Ga", "4e", 0, 0.6895, 0.25], ["Ta", "4a", 0, 0, 0], ["O", "4e", 0, 0.0544, 0.25], ["O", "8f", 0.0888, 0.1967, 0.599], ["O", "8f", 0.2074, 0.4324, 0.9063]], "relaxed_in": "r²SCAN", "starting_structure": "a calculated one from the Alexandria database"}, "values": {"r²SCAN_gap_without_the_coupling_eV": 3.96, "r²SCAN_gap_with_the_coupling_eV": 3.92, "valence_top_at": "near k = (0.34, 0.02, −0.08)", "conduction_bottom_at": "Γ", "valence_spin_splitting_meV": 0, "valence_spin_splitting_coefficient_α_eV_Å": 0, "conduction_spin_splitting_meV": 0, "conduction_spin_splitting_coefficient_α_eV_Å": 0}, "ground_state": {"method": "r²SCAN", "program": "dft", "energy_above_hull_meV_per_atom": 19, "magnetic_order": "none"}, "notes_on_the_results": {"notes": ["Without the coupling, neither edge is a threefold level that lies clear of the other bands, so no split-off energy is given."]}, "run_times": {"this_property": ["r²SCAN+SOC single point with band energies (16 atoms, 45 k-points, with a search for the band edges over many further k-points): 21 s on 16 vCPUs (AMD EPYC)."]}}